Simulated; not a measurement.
{"formula": "Co2CrTi3(PO4)6", "space_group": "R3", "property": "relaxed structure and formation energy", "method": {"name": "r²SCAN+U (U = 2.3 eV on Co, 1 eV on Cr and 1.4 eV on Ti)", "program": "dft", "known_error": "On oxides and halides with a U in our tests, it missed measured formation enthalpies by 0.03 eV per atom and volumes by 1% on average. Its competing phases and elements may have used any of our builds. Put on one zero, their energies agreed within 0.13 meV per atom in nine of ten, but about one magnetic run in fifty ended in another state."}, "notes": ["A learned potential took the relaxation's first steps, and DFT finished it. No distortion of lower symmetry was looked for, except any that an order of spins or orbitals brings, so the crystal may be unstable against one.", "The hull is built from a list of measured and predicted phases of these elements, in the same method. Most of those were relaxed by a learned potential and then loosely by DFT, which in a few left the potential's cell as it was.", "The energies of the metals with a U, and of O₂, F₂ and Cl₂, each have a shift that is fitted to measured formation enthalpies.", "A label such as Co1 counts that element's sites, in the structure's order.", "The formation energy is relative to Co's fitted energy, Cr's fitted energy, Ti's fitted energy, black P (measured enthalpies usually start from red P or else from white P, which lies higher) and O₂'s fitted energy.", "Our list of phases has no other structure of this formula, so none was compared.", "The relaxed crystal is itself among the listed phases, one from the Materials Project.", "In our tests on oxides, the gap in r²SCAN with a U missed measured ones by 0.5 eV on average, and was about as often too wide as too narrow.", "r²SCAN+U can choose the wrong magnetic order, or give one to a crystal that really has none."], "caution": "Some of these results are doubtful; see the notes after them.", "values": {"formation_energy_eV_per_atom": -2.588, "energy_above_hull_meV_per_atom": 11, "band_gap_eV": 0.64, "gap_is_direct": true, "least_direct_gap_eV": 0.64, "density_g_per_cm3": 3.37, "volume_Å3_per_atom": 12.08, "magnetic_order": "ferromagnetic", "kind_of_order_is_decided_in_this_method": false, "net_moment_μB_per_formula_unit": 10.0, "dimensions_of_bonding": 3, "is_polar": true, "nearest_neighbours_Å": {"P–O": 1.5, "Ti–O": 1.86, "Cr–O": 1.94, "Co–O": 2.14}, "neighbours": {"Co1 and Co2": "6 O at 2.14 to 2.18 Å", "Cr": "6 O (3 at 1.94 and 3 at 2.01 Å) [CrO₆ octahedron, angles 80 to 97°]", "Ti1 and Ti3": "6 O at 1.86 to 2.04 Å [TiO₆ octahedron, angles 78 to 97°]", "Ti2": "6 O (3 at 1.97 and 3 at 2.08 Å) [TiO₆ octahedron, angles 80 to 100°]", "P1 and P2": "4 O at 1.50 to 1.55 Å", "O1, O3 and O6": "1 P at 1.50 to 1.54 Å and 1 Ti at 1.86 to 1.97 Å (P–O–Ti 151 to 156°)", "O2": "1 P at 1.50 Å and 1 Cr at 1.94 Å (P–O–Cr 153°)", "O4, O5 and O7": "1 P at 1.54 to 1.55 Å, 1 Ti at 2.03 to 2.08 Å and 1 Co at 2.16 to 2.18 Å", "O8": "1 P at 1.54 Å, 1 Cr at 2.01 Å and 1 Co at 2.14 Å"}, "shortest_distances_of_other_pairs_Å": {"Co–Cr": 2.89, "Co–Ti": 2.89}, "lowest_mixture_of_other_formulas": [{"formula": "CoTi4(PO4)6", "space_group": "R-3", "share_of_atoms": 0.729, "formation_energy_eV_per_atom": -2.745, "structure_is_from": "the Materials Project"}, {"formula": "Co3Cr4(PO4)6", "space_group": "P-1", "share_of_atoms": 0.257, "formation_energy_eV_per_atom": -2.326, "structure_is_from": "the Materials Project"}, {"formula": "Co", "share_of_atoms": 0.014}], "energy_above_that_mixture_meV_per_atom": 11}, "structure": {"cell": {"a": 8.566, "c": 20.526}, "sites": [["Co", "3a", 0, 0, -0.0006], ["Co", "3a", 0, 0, 0.4983], ["Cr", "3a", 0, 0, 0.6389], ["Ti", "3a", 0, 0, 0.1448], ["Ti", "3a", 0, 0, 0.3572], ["Ti", "3a", 0, 0, 0.8538], ["P", "9b", 0.0038, 0.2938, 0.7473], ["P", "9b", 0.0009, 0.703, 0.2504], ["O", "9b", 0.017, 0.1956, 0.8082], ["O", "9b", 0.004, 0.1975, 0.6862], ["O", "9b", 0.0032, 0.7994, 0.312], ["O", "9b", 0.0231, 0.1912, 0.4247], ["O", "9b", 0.0117, 0.8334, 0.9215], ["O", "9b", 0.1477, 0.6754, 0.8569], ["O", "9b", 0.1698, 0.4869, 0.7431], ["O", "9b", 0.1694, 0.6854, 0.24]], "relaxed_in": "r²SCAN+U (U = 2.3 eV on Co, 1 eV on Cr and 1.4 eV on Ti)", "before_relaxation": {"source": "a calculated one from the Materials Project", "space_group": "R3", "cell": {"a": 8.64, "c": 20.919}, "sites": [["Co", "3a", 0, 0, 0], ["Co", "3a", 0, 0, 0.4994], ["Cr", "3a", 0, 0, 0.6401], ["Ti", "3a", 0, 0, 0.1419], ["Ti", "3a", 0, 0, 0.3572], ["Ti", "3a", 0, 0, 0.8563], ["P", "9b", 0, 0.2908, 0.7483], ["P", "9b", 0.0007, 0.7079, 0.2495], ["O", "9b", 0.0013, 0.1877, 0.809], ["O", "9b", 0.0028, 0.1971, 0.6877], ["O", "9b", 0.0028, 0.8132, 0.3096], ["O", "9b", 0.0213, 0.186, 0.4214], ["O", "9b", 0.0227, 0.836, 0.9214], ["O", "9b", 0.1482, 0.6721, 0.8565], ["O", "9b", 0.1665, 0.4826, 0.7463], ["O", "9b", 0.1683, 0.6889, 0.2428]]}}, "notes_on_the_results": {"notes": ["Through its 6 O, Co1 shares faces with 2 Ti, and corners with 6 P. Through its 6 O, Co2 shares faces with 1 Cr and 1 Ti, and corners with 6 P. Through its 6 O, Cr shares a face with 1 Co, and corners with 6 P. Through its 6 O, each Ti shares a face with 1 Co, and corners with 6 P. Through its 4 O, each P shares corners with 2 Co, 1 Cr and 3 Ti.", "The lowest calculated mixture of competing phases rests on the fitted energy of Co, with which that metal's compounds are usually off by 0.1 eV for each of its atoms, and seldom by over 0.3. Alloys and other metal-rich compounds of Co are left out in r²SCAN+U, and one of them might lower the mixture.", "The magnetic order is undecided, since the lowest states are too close to rank with confidence.", "Occupations of the d shells' natural orbitals, out of 1 for each spin, with U = 2.3 eV on Co and 1 eV on Cr and 1.4 eV on Ti: Co1, majority 1.00 × 4, 0.99 and minority 1.00, 0.99, 0.09 × 2, 0.02; Co2, majority 1.00 × 4, 0.99 and minority 1.00, 0.99, 0.09 × 2, 0.03; Cr, majority 0.98, 0.97 × 2, 0.27 × 2 and minority 0.22 × 2, 0.09 × 2, 0.08; Ti1, majority 0.27 × 2, 0.22, 0.17 × 2 and minority 0.27, 0.26, 0.17, 0.16, 0.13. Other sites are left out.", "The electrons with a U may settle in several states, and this is the lowest that a search found in this cell. The orbitals with a U have less symmetry than the starting structure, and the atoms were free to follow.", "The band gap is direct, at the zone-boundary point k = (0, 0, 1.5). Both edges of the gap belong to the majority spin. Here k is in the reciprocal axes of the conventional cell."]}, "run_times": {"relaxation_and_ground_state": ["The learned potential PET-OMat, first guess at the structure, which DFT may not use (36 atoms): 21 s on 4 vCPUs (AMD EPYC).", "r²SCAN+U single point, 2 runs (36 atoms, 3×3×3 k-mesh, spin-polarised): 38 s to 1.8 min each on 16 vCPUs (AMD EPYC).", "r²SCAN+U search for the lowest filling of the orbitals, 3 runs (36 atoms, spin-polarised, light settings): from 79 s to 29 min (both of those: 8 k-points) on 4 vCPUs (AMD EPYC), summing to 57 min.", "r²SCAN+U single point, 48 runs: from 21 s (36 atoms, 3×3×3 k-mesh, spin-polarised, light settings) to 5.4 min (36 atoms, 192 k-points, spin-polarised) on 16 vCPUs (AMD EPYC), summing to 69 min.", "r²SCAN+U relaxation, 7 runs (36 atoms, spin-polarised): from 2.9 min (108 k-points, 2 steps) to 5.3 min (50 k-points, 13 steps) on 16 vCPUs (AMD EPYC), summing to 28 min.", "r²SCAN+U single point with band energies, 2 runs (36 atoms, 90 k-points, spin-polarised): 2.2 min (bands at 38 k-points) and 4.1 min (bands at 230 k-points) on 16 vCPUs (AMD EPYC).", "Together these used 32 vCPU-hours."]}}